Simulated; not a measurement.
{"formula": "NbNi3Se4", "space_group": "P-43m", "property": "magnetic moments under pressure", "method": {"name": "r²SCAN, from cells of slightly less and more volume with the shape and atoms relaxed, at 0 K", "program": "dft", "known_error": "In our tests of r²SCAN on three strongly magnetic metals, the net moment's fall with pressure was within 12% of the measured one in two of them, but three times too small in YFe₂, and in 29 crystals whose d ln m/d ln V was 1 or more, another meta-GGA found no magnetic order in half, and typically differed by a factor of two in the rest."}, "notes": ["The remaining notes are on the crystal's structure and ground state.", "Without a U, r²SCAN can turn an insulating sulfide or selenide with moments into a metal, as r²SCAN did GaV₄S₈ in our tests, though most such metals had no gap in HSE06 either.", "r²SCAN can give a metal moments that are too large, or that the real one lacks, and can choose the wrong order."], "values": {"log_moment_slope_with_log_volume": 0.24, "hydrostatic_bulk_modulus_GPa": 45.3}, "structure": {"cell": {"a": 5.519}, "sites": [["Ni", "3c", 0, 0.5, 0.5], ["Nb", "1b", 0.5, 0.5, 0.5], ["Se", "4e", 0.2441, 0.2441, 0.2441]], "relaxed_in": "r²SCAN", "starting_structure": "a calculated one from the Alexandria database"}, "ground_state": {"method": "r²SCAN", "program": "dft", "energy_above_hull_meV_per_atom": 60, "magnetic_order": "ferromagnetic"}, "notes_on_the_results": {"notes": ["With 2% less and more volume (steps of 0.02 in ln V), and the shape and atoms relaxed, in the same magnetic order, the pressure changes by +0.95 and −0.86 GPa, which is a bulk modulus of 45.3 GPa.", "The integral of the spin density's size, which is 0.40 μB per atom, changes by −0.48% when squeezed and by +0.47% when stretched, so d ln m/d ln V is 0.24. The net moment changes by −0.001 and 0.000 μB per formula unit."]}, "run_times": {"this_property": ["r²SCAN relaxation in a fixed cell, 3 runs (8 atoms, 256 k-points, spin-polarised): from 11 s (1 step) to 18 s (3 steps) on 16 vCPUs (Intel Xeon), summing to 43 s."]}}